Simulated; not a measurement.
{"material": "amorphous GeO₂", "defect": "interstitial Cu", "method": "These results are calculated by density functional theory, in the hybrid HSE06 unless a key names another functional. The film is modelled by 6 periodic cells, with no surface, which were chosen from 11 for a low energy and a wide gap. First the learned potential PET-MAD-S 1.6 quenched them from the melt at about 60 K/ps, with springs to keep hot anions from pairing. r²SCAN then aged each by keeping whichever of over 100 local disturbances lowered it, and r²SCAN+rVV10 relaxed it to zero stress. Plain r²SCAN then relaxed its atoms once more. Each site is a random hollow of a cell. The film only relaxes about the defect, and isn't melted or annealed with it, so an impurity that was there during growth may be bonded otherwise. The search can move the defect by a bond or more, and to another place at each charge. Our plane-wave PAW DFT code relaxed each charge at fixed volume and spin, first in r²SCAN (500 eV) from distorted starts and from the neighbouring charges' structures, and then in HSE06 (450 eV) from the best of those, at the k-point (¼, ¼, ¼), with Γ too for the band edges. Spin–orbit coupling and zero-point motion are left out. Charged cells have Kumagai and Oba's correction, and vertical levels that of Gake et al., both in our own code, with the film's dielectric constants from perturbation theory in r²SCAN, at Γ in one to three of its cells.", "known_error": "In our tests, mostly on vacancies, H and main-group guests in oxides and nitrides, a site's thermodynamic level in HSE06 moved by 0.05 eV in VASP at the same structures (root mean square), by 0.2 in a cell four times as large, and by 0.2 with 60% more starts, which moved a mean of six sites by 0.1. Most hardly moved, and a few by 1 eV or more. Those starts moved HSE06's vertical levels by 0.4 eV, and formation energies in both HSE06 and r²SCAN by 0.2, apart from two sites in Si₃N₄. Where we compared them, HSE06's gaps of such cells lay from about 1.5 eV under measured ones (SiO₂ and AlN) to about 1 over (Nb₂O₅), so whether a level near an edge is in a real film's gap isn't settled.", "check_against_measurements": "In HSE06, eleven vertical levels in amorphous oxides were 0.9 eV from measured absorption, photoemission and detrapping energies (root mean square), which misses our bar of 0.6, though an absorption also has the attraction that these leave out. The error in a change was 1.2 eV, against 2.1 for predicting none. HSE06's thermodynamic levels in two silicate glasses failed against redox potentials in melts: under 80% of pairs were in order, and changes were worse than predicting none. A melt compensates each charge and these cells don't, and the errors follow the defect's charge, by about 1 eV for each unit.", "definitions": "A level is the Fermi level at which two relaxed charges are equal in energy, whatever barrier lies between them. A vertical level keeps the atoms of its first charge, and has no attraction between electron and hole. Each method's edges are its own highest filled and lowest empty levels of the same cell with nothing added. They can be tail states, and they and the film's own traps can lie on the miscoordinated atoms that a fast quench leaves. U is the level at which a charge gains an electron less that at which it loses one. It is given only at sites where every carrier is on or beside the defect, and the spin on the Cu changes in both steps with no bond between anions made or broken, so its mean needn't be the difference of the mean levels. A carrier counts as spread if under about half of it lies in a sphere of 15 atoms' volume. So small a cell can't hold a shallow, hydrogen-like state. A state with no unpaired electron is spin-restricted. Each method has its own state of each charge, which is the lowest that it found, except that one with a spread carrier has to be 0.7 eV lower to count, and one with a carrier trapped elsewhere 0.5 eV. Charges that weren't tried can be lower, as the film itself can trap further carriers. A bond is any contact within 0.45 Å of the covalent radii's sum that no third atom bridges at over 80°. Formation energies have the Fermi level at the method's own valence edge, and exchange atoms with fcc Cu. They leave out what the glass itself gained, where undoing the defect shows a gain. If the Cu held all the change, its formal valence would be the charge. An atom's spin or share is that in its Voronoi cell.", "charges_tried": ["+2", "+1", "0", "−1"], "charges_left_out_as_too_large_for_the_cell": ["+3"], "site": "1 of 6", "place_angstrom": [2.94, 4.55, 4.01], "the_host_cells_atoms_by_number_of_bonds_in_r2scan": {"Ge": {"4": 36}, "O": {"2": 72}}, "structure_before_relaxing_made_from_the_r2scan_host": {"lattice_angstrom": [[11.444, -0.068, -0.373], [-0.068, 12.42, 0.459], [-0.373, 0.459, 12.699]], "positions_angstrom": {"Ge1": [3.76, 1.46, 8.54], "Ge2": [0.64, 10.19, 10.14], "Ge3": [9.76, 11.11, 5.65], "Ge4": [7.08, 12.01, 9.67], "Ge5": [5.91, 4.74, 8.58], "Ge6": [6.96, 0.12, 1.42], "Ge7": [3.32, 8.8, 7.38], "Ge8": [0.88, 7.41, 3.14], "Ge9": [10.49, 8.45, 7.55], "Ge10": [5.76, 1.45, 11.22], "Ge11": [6.03, 5.96, 5.7], "Ge12": [4.54, 4.21, 11.34], "Ge13": [0.27, 11.69, 3.42], "Ge14": [8.16, 3.76, 5.12], "Ge15": [1.44, 3.83, 12.11], "Ge16": [4.86, 7.42, 12.42], "Ge17": [2.68, 9.98, 2.54], "Ge18": [5.54, 9.24, 9.69], "Ge19": [11.09, 4.19, 6.23], "Ge20": [-0.17, 1.21, 6.78], "Ge21": [9.24, 10.26, 10.93], "Ge22": [9.39, 7.96, 2.38], "Ge23": [6.57, 2.08, 7.36], "Ge24": [7.41, 10.18, 3.67], "Ge25": [11.04, 1.77, 0.88], "Ge26": [1.26, 6.89, 6.11], "Ge27": [7.54, 7.35, 8.1], "Ge28": [8.21, 2.91, 2.11], "Ge29": [0.89, 6.27, 0.23], "Ge30": [9.81, 11.58, 0.73], "Ge31": [2.2, 9.34, 12.5], "Ge32": [4.9, 8.51, 4.62], "Ge33": [7.41, 5.89, 1.35], "Ge34": [0.74, 2.91, 9.08], "Ge35": [9.13, 7.42, 12.09], "Ge36": [1.94, 11.64, 7.79], "O37": [2.0, 11.35, 3.38], "O38": [0.73, 11.54, 9.04], "O39": [10.75, 7.72, 3.42], "O40": [8.85, 8.56, 10.79], "O41": [8.56, 11.0, 12.35], "O42": [9.99, 7.98, 0.74], "O43": [-0.13, 2.69, 5.87], "O44": [2.2, 10.05, 10.9], "O45": [10.34, 1.03, 12.32], "O46": [4.0, 8.82, 8.98], "O47": [7.2, 0.84, 10.44], "O48": [-0.19, 7.68, 6.62], "O49": [9.27, 7.39, 8.2], "O50": [3.12, 3.36, 11.92], "O51": [4.82, 2.18, 7.36], "O52": [8.93, 3.19, 3.67], "O53": [0.53, 3.16, 10.78], "O54": [8.59, 9.48, 2.59], "O55": [8.43, 6.52, 2.62], "O56": [9.79, 12.65, 6.44], "O57": [5.65, 8.4, 11.22], "O58": [6.99, 0.42, 7.7], "O59": [0.75, 5.27, 5.72], "O60": [0.22, 4.37, 8.26], "O61": [11.0, 10.74, 1.7], "O62": [6.97, 1.68, 2.2], "O63": [11.59, 8.7, 8.89], "O64": [5.23, 5.09, 7.0], "O65": [6.9, 4.88, 4.66], "O66": [10.4, 6.26, 11.86], "O67": [4.81, 5.71, 12.12], "O68": [1.22, 12.79, 6.71], "O69": [9.61, 2.77, 1.06], "O70": [6.83, 8.86, 8.59], "O71": [6.88, 6.09, 9.13], "O72": [2.57, 7.23, 7.22], "O73": [4.83, 6.77, 4.71], "O74": [4.55, 9.16, 6.2], "O75": [8.69, -0.15, 1.33], "O76": [0.0, 0.98, 2.76], "O77": [1.9, 7.39, 4.55], "O78": [6.58, 8.83, 4.34], "O79": [4.05, 9.3, 3.34], "O80": [2.1, 10.03, 7.13], "O81": [0.99, 2.8, 0.84], "O82": [7.37, 2.39, 5.86], "O83": [7.71, 6.5, 12.42], "O84": [2.35, 2.47, 8.58], "O85": [0.73, 8.37, 12.38], "O86": [6.99, 3.35, 8.51], "O87": [9.37, 4.56, 6.12], "O88": [4.39, 1.25, 10.16], "O89": [9.79, 9.9, 6.9], "O90": [6.29, 11.24, 2.87], "O91": [8.56, 11.1, 9.56], "O92": [7.15, 7.08, 6.42], "O93": [11.1, 10.93, 4.53], "O94": [5.89, 3.14, 11.66], "O95": [1.48, 8.75, 2.23], "O96": [4.52, 4.48, 9.6], "O97": [3.01, 10.24, 0.84], "O98": [10.94, 10.61, 10.99], "O99": [3.29, 8.02, 12.79], "O100": [8.21, 11.12, 4.89], "O101": [0.92, 6.08, 1.99], "O102": [5.96, 0.07, 0.0], "O103": [3.44, 12.25, 8.41], "O104": [5.73, 10.94, 10.03], "O105": [7.15, 4.21, 1.62], "O106": [1.58, 5.57, 12.19], "O107": [-0.32, 1.65, 8.48], "O108": [6.05, 6.98, 1.27], "Cu109": [2.94, 4.55, 4.01]}}, "gap_in_hse06_ev": 5.41, "gap_in_r2scan_ev": 4.13, "levels": [{"charges": "+2/+1", "above_valence_edge_in_hse06_ev": 1.39, "below_conduction_edge_in_hse06_ev": 4.01, "above_valence_edge_in_r2scan_ev": 0.54}, {"charges": "+1/0", "above_valence_edge_in_hse06_ev": 4.68, "below_conduction_edge_in_hse06_ev": 0.73, "above_valence_edge_in_r2scan_ev": 3.54}, {"charges": "0/−1", "above_valence_edge_in_hse06_ev": 4.11, "below_conduction_edge_in_hse06_ev": 1.3, "above_valence_edge_in_r2scan_ev": 3.22}, {"charges": "+1/−1", "above_valence_edge_in_hse06_ev": 4.39, "below_conduction_edge_in_hse06_ev": 1.01, "above_valence_edge_in_r2scan_ev": 3.38}], "vertical_levels": [{"from_charge": "+2", "to_charge": "+1", "above_valence_edge_in_hse06_ev": 2.71, "below_conduction_edge_in_hse06_ev": 2.7}, {"from_charge": "0", "to_charge": "+1", "above_valence_edge_in_hse06_ev": 1.05, "below_conduction_edge_in_hse06_ev": 4.35}, {"from_charge": "0", "to_charge": "−1", "above_valence_edge_in_hse06_ev": 5.23, "below_conduction_edge_in_hse06_ev": 0.18}, {"from_charge": "−1", "to_charge": "0", "above_valence_edge_in_hse06_ev": 2.55, "below_conduction_edge_in_hse06_ev": 2.86}], "u_by_charge_in_hse06_ev": {"+1": 3.29, "0": -0.57}, "states_in_hse06": [{"charge": "+2", "unpaired_electrons": 1, "carriers": "on or beside the defect", "lowest_of_the_charges_tried_at_fermi_levels": "below 1.39 eV", "formation_energy_in_r2scan_ev": -2.0, "correction_included_in_hse06_ev": 1.53, "bonds_of_the_added_Cu": "O at 1.98, O at 2.00, O at 2.06, O at 2.25 Å", "atoms_with_most_spin": [{"atom": "Cu109", "spin": 0.79}], "other_minima": [{"uncorrected_energy_over_this_in_hse06_ev": 0.36, "unpaired_electrons": 1}], "unpaired_electrons_tried_in_either_method": [1], "starts": {"HSE06": 2, "r²SCAN": 14}, "largest_force_ev_per_angstrom": 0.022, "relaxed_positions_of_atoms_that_moved_over_0.15_angstrom": {"Ge2": [0.63, 10.03, 10.02], "Ge7": [3.5, 8.84, 7.32], "Ge8": [0.75, 7.17, 3.17], "Ge9": [10.46, 8.22, 7.51], "Ge10": [5.75, 1.6, 11.2], "Ge12": [4.42, 4.31, 11.2], "Ge14": [8.3, 3.83, 5.21], "Ge15": [1.45, 3.77, 12.26], "Ge19": [11.13, 4.09, 6.6], "Ge20": [-0.12, 1.05, 6.89], "Ge25": [11.12, 1.74, 1.02], "Ge26": [1.37, 6.69, 6.24], "Ge29": [0.73, 6.2, 0.18], "Ge34": [0.68, 2.67, 9.32], "O38": [0.74, 11.25, 8.79], "O39": [10.64, 7.52, 3.44], "O43": [-0.18, 2.64, 6.17], "O44": [2.15, 9.91, 10.85], "O48": [-0.18, 7.23, 6.73], "O49": [9.18, 7.27, 8.2], "O50": [3.17, 3.48, 12.05], "O52": [9.03, 3.39, 3.72], "O53": [0.75, 2.76, 11.01], "O55": [8.2, 6.63, 2.6], "O56": [9.87, 12.46, 6.6], "O57": [5.53, 8.64, 11.37], "O59": [1.35, 4.95, 6.71], "O60": [-0.12, 4.1, 8.71], "O62": [7.13, 1.69, 2.38], "O63": [11.6, 8.51, 8.81], "O64": [4.97, 5.15, 7.0], "O65": [6.9, 4.82, 4.87], "O66": [10.23, 6.26, 11.81], "O67": [4.65, 5.98, 11.39], "O71": [6.71, 6.12, 9.15], "O72": [2.73, 7.26, 7.16], "O74": [4.77, 9.08, 6.18], "O77": [1.7, 6.68, 4.55], "O80": [2.35, 10.07, 6.89], "O81": [1.09, 2.77, 1.03], "O82": [7.59, 2.4, 5.93], "O83": [7.54, 6.66, 12.39], "O84": [2.36, 2.68, 8.52], "O86": [6.94, 3.44, 8.39], "O87": [9.56, 4.68, 6.14], "O88": [4.33, 1.4, 10.16], "O89": [9.79, 9.6, 6.74], "O92": [6.99, 7.06, 6.51], "O94": [5.87, 3.36, 11.36], "O95": [1.45, 8.59, 2.51], "O96": [4.29, 4.4, 9.34], "O97": [2.83, 10.11, 0.86], "O98": [10.95, 10.58, 10.81], "O99": [3.15, 7.93, 12.78], "O101": [0.78, 5.95, 1.92], "O102": [5.99, 0.4, 0.06], "O106": [1.37, 5.49, 12.07], "O107": [-0.09, 1.3, 8.64], "O108": [5.76, 6.61, 1.21], "Cu109": [3.0, 4.42, 7.82]}}, {"charge": "+1", "unpaired_electrons": 0, "carriers": "on or beside the defect", "lowest_of_the_charges_tried_at_fermi_levels": "above 1.39 eV and below 4.39 eV", "formation_energy_in_r2scan_ev": -1.46, "correction_included_in_hse06_ev": 0.43, "bonds_of_the_added_Cu": "O at 1.89, O at 1.90 Å", "unpaired_electrons_tried_in_either_method": [0, 2], "starts": {"HSE06": 1, "r²SCAN": 18}, "largest_force_ev_per_angstrom": 0.029, "relaxed_positions_of_atoms_that_moved_over_0.15_angstrom": {"Ge3": [9.73, 11.26, 5.62], "Ge5": [6.13, 4.69, 8.65], "Ge9": [10.51, 8.72, 7.53], "Ge20": [-0.17, 1.32, 6.67], "Ge26": [1.05, 7.09, 6.0], "O38": [0.83, 11.68, 9.13], "O39": [10.8, 7.57, 3.39], "O43": [0.02, 2.83, 5.84], "O48": [-0.21, 8.15, 6.47], "O49": [9.36, 7.57, 8.13], "O51": [4.85, 2.29, 7.48], "O54": [8.66, 9.44, 2.72], "O56": [9.77, 12.89, 6.24], "O59": [0.48, 5.49, 5.76], "O63": [11.64, 8.85, 8.85], "O64": [5.35, 5.15, 7.08], "O71": [7.15, 6.02, 9.11], "O72": [2.37, 7.32, 7.21], "O86": [7.13, 3.29, 8.46], "O87": [9.28, 4.4, 6.21], "O89": [9.86, 10.23, 7.03], "O92": [7.3, 7.04, 6.41], "O96": [4.68, 4.57, 9.61], "Cu109": [3.64, 5.92, 7.33]}}, {"charge": "0", "unpaired_electrons": 1, "carriers": "on or beside the defect", "formation_energy_in_r2scan_ev": 2.08, "bonds_of_the_added_Cu": "O at 1.82, O at 2.03, Ge at 2.30 Å", "atoms_with_most_spin": [{"atom": "Cu109", "spin": 0.6}, {"atom": "O72", "spin": 0.15, "from_the_added_atom_angstrom": 1.8, "bonds": "Ge at 1.70, Cu at 1.82 Å"}, {"atom": "Ge26", "spin": 0.12, "from_the_added_atom_angstrom": 2.3, "bonds": "O at 1.77, O at 1.78, O at 1.79, Cu at 2.30 Å"}], "unpaired_electrons_tried_in_either_method": [1], "starts": {"HSE06": 1, "r²SCAN": 23}, "largest_force_ev_per_angstrom": 0.029, "relaxed_positions_of_atoms_that_moved_over_0.15_angstrom": {"Ge1": [3.61, 1.53, 8.64], "Ge3": [9.78, 10.95, 5.68], "Ge4": [7.21, 12.08, 9.78], "Ge7": [3.62, 9.05, 7.44], "Ge8": [0.82, 7.28, 3.21], "Ge9": [10.66, 8.25, 7.49], "Ge14": [7.85, 3.53, 5.11], "Ge18": [5.78, 9.28, 9.69], "Ge19": [10.67, 4.01, 6.19], "Ge20": [-0.27, 1.07, 6.88], "Ge23": [6.35, 1.94, 7.32], "Ge26": [1.24, 6.29, 6.11], "Ge27": [7.69, 7.25, 8.03], "O38": [0.61, 11.39, 8.93], "O43": [-0.43, 2.51, 5.91], "O46": [4.37, 9.76, 8.83], "O48": [0.36, 7.67, 6.77], "O49": [9.41, 7.15, 8.02], "O50": [3.02, 3.36, 11.8], "O51": [4.62, 2.19, 7.38], "O52": [8.75, 3.1, 3.7], "O53": [0.38, 3.32, 10.76], "O56": [9.77, 12.38, 6.66], "O57": [5.55, 8.06, 10.9], "O58": [6.75, 0.32, 7.8], "O59": [-0.09, 5.26, 5.52], "O60": [0.03, 4.3, 8.12], "O63": [11.46, 8.62, 9.0], "O65": [6.66, 4.74, 4.66], "O66": [10.41, 6.34, 11.73], "O67": [4.65, 5.68, 12.2], "O70": [6.99, 8.76, 8.54], "O71": [7.05, 5.96, 9.04], "O72": [3.39, 7.42, 7.88], "O74": [4.6, 9.39, 6.04], "O77": [1.84, 6.9, 4.54], "O78": [6.59, 8.75, 4.21], "O82": [6.98, 2.15, 5.73], "O84": [2.3, 2.67, 8.72], "O86": [6.9, 3.24, 8.38], "O87": [8.93, 4.17, 6.31], "O89": [9.83, 9.57, 6.72], "O91": [8.76, 11.32, 9.57], "O95": [1.45, 8.67, 2.4], "O97": [2.86, 10.25, 0.85], "O99": [3.38, 8.15, 12.78], "O101": [0.75, 6.06, 1.96], "O103": [3.25, 12.32, 8.61], "O104": [6.25, 10.78, 10.45], "O108": [6.11, 7.01, 1.13], "Cu109": [3.23, 5.77, 7.12]}}, {"charge": "−1", "unpaired_electrons": 0, "carriers": "on or beside the defect", "lowest_of_the_charges_tried_at_fermi_levels": "above 4.39 eV", "formation_energy_in_r2scan_ev": 5.3, "correction_included_in_hse06_ev": 0.13, "bonds_of_the_added_Cu": "O at 1.87, Ge at 2.21 Å", "other_minima": [{"uncorrected_energy_over_this_in_hse06_ev": 0.3, "unpaired_electrons": 0}], "unpaired_electrons_tried_in_either_method": [0], "starts": {"HSE06": 2, "r²SCAN": 22}, "largest_force_ev_per_angstrom": 0.044, "relaxed_positions_of_atoms_that_moved_over_0.15_angstrom": {"Ge1": [3.51, 1.49, 8.73], "Ge2": [0.57, 9.93, 10.02], "Ge3": [9.76, 10.94, 5.73], "Ge4": [7.28, 12.16, 9.8], "Ge7": [4.0, 9.25, 7.39], "Ge8": [0.79, 7.19, 3.22], "Ge9": [10.53, 8.22, 7.42], "Ge11": [5.83, 6.0, 5.69], "Ge14": [7.72, 3.57, 5.17], "Ge18": [5.85, 9.4, 9.71], "Ge19": [10.55, 4.0, 6.38], "Ge20": [-0.21, 1.05, 6.91], "Ge21": [9.34, 10.4, 10.88], "Ge23": [6.19, 1.91, 7.32], "Ge25": [11.13, 1.77, 1.05], "Ge26": [1.11, 6.31, 6.24], "Ge32": [4.98, 8.63, 4.47], "Ge34": [0.58, 2.87, 9.2], "Ge35": [9.11, 7.52, 11.95], "O37": [2.01, 11.2, 3.43], "O38": [0.46, 11.05, 8.7], "O40": [8.83, 8.73, 10.73], "O41": [8.71, 11.12, 12.33], "O43": [-0.36, 2.55, 6.05], "O44": [2.17, 9.82, 10.72], "O45": [10.44, 1.07, 12.46], "O46": [4.69, 10.18, 8.7], "O47": [7.31, 1.07, 10.47], "O48": [0.17, 7.83, 6.57], "O49": [9.29, 7.07, 7.91], "O51": [4.45, 1.88, 7.32], "O52": [8.7, 3.16, 3.8], "O53": [0.39, 3.15, 10.9], "O54": [8.62, 9.55, 2.42], "O56": [9.79, 12.43, 6.63], "O57": [5.42, 8.22, 10.91], "O58": [6.8, 0.35, 7.81], "O59": [-0.33, 5.32, 5.75], "O60": [-0.18, 4.2, 8.36], "O63": [11.36, 8.41, 8.97], "O64": [5.07, 5.03, 6.96], "O65": [6.65, 4.85, 4.67], "O66": [10.33, 6.32, 11.69], "O67": [4.65, 5.74, 12.2], "O69": [9.73, 2.8, 1.26], "O70": [7.07, 8.78, 8.63], "O71": [6.96, 5.93, 9.0], "O72": [4.21, 7.64, 7.91], "O73": [4.71, 6.92, 4.73], "O74": [4.76, 9.62, 5.86], "O76": [0.1, 0.93, 2.88], "O77": [1.7, 6.64, 4.55], "O78": [6.67, 8.74, 4.07], "O79": [4.15, 9.31, 3.11], "O80": [2.46, 10.09, 7.12], "O81": [1.08, 2.78, 0.96], "O82": [6.76, 2.21, 5.72], "O83": [7.68, 6.6, 12.28], "O84": [2.3, 2.73, 8.84], "O86": [6.62, 3.18, 8.45], "O87": [8.8, 4.02, 6.47], "O89": [9.65, 9.62, 6.83], "O91": [8.85, 11.45, 9.57], "O92": [7.0, 7.09, 6.37], "O95": [1.6, 8.48, 2.4], "O96": [4.44, 4.63, 9.62], "O97": [2.73, 10.22, 0.78], "O98": [11.06, 10.53, 10.95], "O99": [3.34, 8.16, 12.83], "O101": [0.61, 6.0, 1.93], "O103": [2.87, 12.3, 9.04], "O104": [6.43, 10.82, 10.56], "O105": [7.25, 4.28, 1.53], "O107": [-0.19, 1.41, 8.64], "O108": [6.1, 7.06, 1.14], "Cu109": [2.94, 6.33, 7.48]}}]}